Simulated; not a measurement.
{"formula": "CsKPuBr6", "space_group": "P-31c", "property": "relaxed structure and formation energy", "method": {"name": "r²SCAN+rVV10", "program": "dft", "known_error": "On compounds of Pa to Cm in our tests, with or without rVV10, it missed over 50 measured formation enthalpies by 0.07 to 0.08 eV per atom and 147 volumes by 2.2% on average."}, "notes": ["A learned potential took the relaxation's first steps, and DFT finished it. No distortion of lower symmetry was looked for, except any that an order of spins or orbitals brings, so the crystal may be unstable against one.", "The values with spin–orbit coupling rest on a further run, with no atom moved and the spins started along c. All the others leave it out. With Pa to Cm we haven't tested the coupling's effect on the formation energy against measurement, and it can differ much between functionals and between programs.", "The hull is built from a list of measured and predicted phases of these elements, in the same method. Most of those were relaxed by a learned potential and then loosely by DFT, which in a few left the potential's cell as it was.", "In our tests the cohesive energies of Th to Cm missed by up to 1 eV per atom.", "The density takes Pu's mass number as 244.", "The formation energy is relative to bcc Cs, bcc K, distorted δ-Pu (not its usual form, antiferromagnetic in r²SCAN+rVV10, unlike the real metal) and solid Br₂.", "Our list of phases has no other structure of this formula, so none was compared.", "A partly filled 5f shell has several states in r²SCAN, and a calculation can end in one that is up to 0.1 eV per atom above the lowest, with another gap and another ranking of the magnetic orders.", "The moments on plutonium are the spins alone, without the orbital moment, which opposes the spin and is usually as large or larger. The real moments on plutonium, and their order, may be quite different, or they may vanish.", "Plutonium has no stable isotope, so this crystal is radioactive.", "r²SCAN+rVV10 can choose the wrong magnetic order, or give one to a crystal that really has none."], "caution": "Some of these results are doubtful; see the notes after them.", "structure": {"cell": {"a": 8.146, "c": 13.278}, "sites": [["Cs", "2b", 0, 0, 0], ["K", "2c", "1/3", "2/3", 0.25], ["Pu", "2d", "2/3", "1/3", 0.25], ["Br", "12i", 0.0462, 0.3998, 0.6306]], "relaxed_in": "r²SCAN+rVV10", "before_relaxation": {"source": "a calculated one from the Alexandria database", "space_group": "P-31c", "cell": {"a": 8.178, "c": 14.662}, "sites": [["Cs", "2b", 0, 0, 0], ["K", "2c", "1/3", "2/3", 0.25], ["Pu", "2d", "2/3", "1/3", 0.25], ["Br", "12i", 0.0518, 0.3955, 0.6404]]}}, "values": {"formation_energy_eV_per_atom": -1.784, "energy_above_hull_meV_per_atom": 75, "cohesive_energy_eV_per_atom": 3.37, "band_gap_eV": 1.06, "gap_is_direct": false, "least_direct_gap_eV": 1.07, "density_g_per_cm3": 3.9, "volume_Å3_per_atom": 42.39, "magnetic_order": "ferromagnetic", "kind_of_order_is_decided_in_this_method": false, "net_moment_μB_per_formula_unit": 4.0, "formation_energy_with_spin_orbit_eV_per_atom": -1.793, "band_gap_with_spin_orbit_eV": 1.06, "dimensions_of_bonding": 3, "is_polar": false, "nearest_neighbours_Å": {"Pu–Br": 2.76, "K–Br": 3.27, "Cs–Br": 3.54}, "neighbours": {"Cs": "6 Br at 3.54 Å [CsBr₆ octahedron, angles 82 to 98°]", "K": "6 Br at 3.27 Å", "Pu": "6 Br at 2.76 Å [PuBr₆ octahedron, angles 86 to 94°]", "Br": "1 Pu at 2.76 Å, 1 K at 3.27 Å and 1 Cs at 3.54 Å"}, "lowest_mixture_of_other_formulas": [{"formula": "K2PuBr6", "space_group": "P2_1/c", "share_of_atoms": 0.5, "formation_energy_eV_per_atom": -1.814, "structure_is_from": "Alexandria"}, {"formula": "Cs2PuBr6", "space_group": "Fm-3m", "share_of_atoms": 0.5, "formation_energy_eV_per_atom": -1.905, "structure_is_by_analogy": true}], "energy_above_that_mixture_meV_per_atom": 75}, "notes_on_the_results": {"notes": ["The magnetic order is undecided, since the lowest states are too close to rank with confidence.", "The gap depends on the order: in r²SCAN+rVV10 and on the same k-points, another state, with opposed spins and no net moment, has a gap that is 0.07 eV wider.", "A distortion to a lower symmetry strains the crystal by up to 2.2% and shifts atoms by up to 0.06 Å, which is averaged out in the structure that is given.", "The magnetic order is in doubt, since the runs that ranked the orders may have filled the orbitals differently.", "The band gap is indirect, from Γ to M. Both edges of the gap belong to the majority spin. The least direct gap within one spin lies at Γ. r²SCAN puts the filled 5f levels of plutonium too high and the empty ones too low, so the real gap may be much wider than r²SCAN's, as it was by 1.5 to 2 eV in our tests of three dioxides."]}, "run_times": {"relaxation_and_ground_state": ["The learned potential PET-OMat, first guess at the structure, which DFT may not use (18 atoms): 13 s on 4 vCPUs (AMD EPYC).", "r²SCAN+rVV10 single point, 3 runs (18 atoms, spin-polarised): from 1.8 min (12 k-points, light settings) to 3.7 min (18 k-points) on 4 vCPUs (Intel Xeon), summing to 8.2 min.", "r²SCAN+rVV10 single point, 17 runs (spin-polarised): from 18 s (18 atoms, 24 k-points, light settings) to 4.8 min (36 atoms, 12 k-points, light settings) on 16 vCPUs, summing to 28 min.", "r²SCAN+rVV10 single point (36 atoms, 36 k-points, spin-polarised): 6.0 min on 32 vCPUs (Intel Xeon).", "r²SCAN+rVV10 relaxation, 12 runs (spin-polarised): from 1.7 min (36 atoms, 12 k-points, 2 steps) to 35 min (36 atoms, 12 k-points, 23 steps) on 16 vCPUs, summing to 1.7 h.", "r²SCAN+rVV10 relaxation, 2 runs (36 atoms, spin-polarised): 56 min (12 k-points, 19 steps) and 97 min (24 k-points, 10 steps) on 32 vCPUs (Intel Xeon).", "r²SCAN+rVV10 single point with band energies, 3 runs (18 atoms, spin-polarised): from 57 s (48 k-points, bands at 24 k-points) to 87 s (8 k-points, bands at 16 k-points) on 16 vCPUs, summing to 3.4 min.", "r²SCAN+rVV10+SOC single point with band energies (18 atoms, 8 k-points, bands at 16 k-points): 9.1 min on 16 vCPUs (Intel Xeon).", "Together these used 124 vCPU-hours."]}}